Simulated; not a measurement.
{"formula": "CsLiCdO2", "space_group": "C2/m", "property": "relaxed structure and formation energy", "method": {"name": "r²SCAN", "program": "dft", "known_error": "On oxides and halides in our tests, it missed measured formation enthalpies by 0.07 eV per atom and volumes by 1% on average. Its competing phases and elements may have used any of our builds. Put on one zero, their energies agreed within 0.13 meV per atom in nine of ten, but about one magnetic run in fifty ended in another state."}, "notes": ["A learned potential took the relaxation's first steps, and DFT finished it. No distortion of lower symmetry was looked for, except any that an order of spins or orbitals brings, so the crystal may be unstable against one.", "The hull is built from a list of measured and predicted phases of these elements, in the same method. Most of those were relaxed by a learned potential and then loosely by DFT, which in a few left the potential's cell as it was.", "A label such as O1 counts that element's sites, in the structure's order.", "The formation energy is relative to bcc Cs, bcc Li, hcp Cd and O₂ molecules.", "Our list of phases has no other structure of this formula, so none was compared.", "The gap of an oxide of Zn, Cd, In or tetravalent Sn in r²SCAN is often half the real one."], "values": {"formation_energy_eV_per_atom": -1.468, "energy_above_hull_meV_per_atom": 1, "cohesive_energy_eV_per_atom": 3.27, "band_gap_eV": 2.03, "gap_is_direct": false, "least_direct_gap_eV": 2.12, "density_g_per_cm3": 5.41, "volume_Å3_per_atom": 17.44, "magnetic_order": "none", "dimensions_of_bonding": 3, "is_polar": false, "nearest_neighbours_Å": {"Li–O": 1.97, "Cd–O": 2.18, "Cs–O": 2.99}, "neighbours": {"Cs": "6 O at 2.99 to 3.56 Å, 3 Li (1 at 3.29 and 2 at 3.38 Å) and 1 Cd at 3.42 Å [1 more O at 3.71 Å]", "Li": "4 O (1 at 1.97, 2 at 2.04 and 1 at 2.16 Å) [LiO₄ tetrahedron, angles 102 to 129°]", "Cd": "4 O (2 at 2.18, 1 at 2.19 and 1 at 2.34 Å), 2 Li at 2.82 Å and 1 Cd at 2.91 Å [CdO₄, with angles of 94, 100, 116 and 120°]", "O1": "1 Li at 2.16 Å, 2 Cd at 2.18 Å and 4 Cs (2 at 2.99, 1 at 3.07 and 1 at 3.56 Å)", "O2": "3 Li (1 at 1.97 and 2 at 2.04 Å), 2 Cd at 2.19 and 2.34 Å and 2 Cs at 3.18 Å"}, "shortest_distances_of_other_pairs_Å": {"Li–Li": 2.52, "Cs–Cs": 3.68}, "lowest_mixture_of_other_formulas": [{"formula": "Cs2Cd3O4", "space_group": "C2/c", "share_of_atoms": 0.45, "formation_energy_eV_per_atom": -1.258, "structure_is_by_analogy": true}, {"formula": "Li2O", "space_group": "Fm-3m", "share_of_atoms": 0.3, "formation_energy_eV_per_atom": -1.982, "structure_is_from": "the Materials Project"}, {"formula": "Cs2CdO2", "space_group": "Pbcn", "share_of_atoms": 0.25, "formation_energy_eV_per_atom": -1.234, "structure_is_by_analogy": true}], "energy_above_that_mixture_meV_per_atom": 1}, "structure": {"cell": {"a": 11.53, "b": 3.681, "c": 8.385, "beta": 101.5}, "sites": [["Cs", "4i", 0.1592, 0, 0.1459], ["Li", "4i", 0.1888, 0, 0.5443], ["Cd", "4i", 0.4526, 0, 0.326], ["O", "4i", 0.1325, 0, 0.7746], ["O", "4i", 0.3606, 0, 0.5512]], "relaxed_in": "r²SCAN", "before_relaxation": {"source": "a calculated one from the Alexandria database", "space_group": "P-1", "cell": {"a": 3.727, "b": 6.171, "c": 8.52, "alpha": 78.56, "beta": 89.58, "gamma": 72.45}, "sites": [["Cs", "2i", 0.1648, 0.1792, 0.147], ["Li", "2i", 0.1872, 0.1245, 0.5445], ["Cd", "2i", 0.4554, 0.5948, 0.3261], ["O", "2i", 0.1295, 0.2317, 0.7753], ["O", "2i", 0.3598, 0.7784, 0.5528]]}}, "notes_on_the_results": {"notes": ["The crystal's relaxation began in space group P-1 with 10 atoms in the primitive cell, and ended within 0.03 Å of the higher symmetry of space group C2/m.", "Through its 4 O, Li shares edges with 2 Li and 2 Cd, and corners with 2 Li (Li–O–Li 129°) and 4 Cd. Through its 4 O, Cd shares edges with 2 Li and 1 Cd, and corners with 4 Li and 2 Cd (Cd–O–Cd 116°). That count leaves out Cs.", "The relaxed crystal is itself among the listed phases, one from Alexandria.", "No moments survive from a start with parallel spins.", "The band gap is indirect, from the zone-boundary point k = (1, 0, 0) to Γ. The least direct gap lies at Γ. Here k is in the reciprocal axes of the conventional cell."]}, "run_times": {"relaxation_and_ground_state": ["The learned potential PET-MAD, first guess at the structure, which DFT may not use (10 atoms): 12 s on 4 vCPUs (AMD EPYC).", "r²SCAN single point (10 atoms, 64 k-points, spin-polarised): 25 s on 4 vCPUs (Intel Xeon).", "r²SCAN relaxation, 2 runs (10 atoms): 7 s (216 k-points, 2 steps) and 9 s (64 k-points, 8 steps) on 16 vCPUs.", "r²SCAN single point with band energies (10 atoms, 64 k-points, bands at 212 k-points): 35 s on 16 vCPUs (Intel Xeon).", "r²SCAN single point with band energies (10 atoms, 64 k-points, bands at 22 k-points): 17 s on 4 vCPUs (Intel Xeon).", "Together these used 17 vCPU-minutes."]}}